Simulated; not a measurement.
{"formula": "Mn3Pd5", "space_group": "Cmmm", "property": "lattice thermal conductivity", "of": {"temperature_K": 300}, "method": {"name": "the phonons' Boltzmann equation with three-phonon, four-phonon and isotope scattering but none by electrons or spins, and wave-like tunnelling between branches, on forces from r²SCAN", "program": "The DFT code, phono3py 4.13 and FourPhonon 1.3, with our own scripts for the force constants", "known_error": "In our test on six metals, against the lattice's part in published calculations that have the electrons' scattering, three came within 15% and three were about 2 to 4 times too high, and four carbides and nitrides that we checked for their high values were 4 to 9 times too high."}, "notes": ["Its metals are perfectly ordered here, and a real alloy of them may not be. The conductivity is the ordered model's. Scattering by disorder is left out, so the disordered alloy's may be several times lower, above all where it mixes unlike masses.", "The conductivity is a mean over directions, for the perfect lattice as it is at 0 K, whether or not that survives to this temperature.", "The force constants were fitted to the forces in 140 randomly displaced supercells, without the long-range forces of Born charges, which need a gap.", "The forces are those of the ferrimagnetic state that was calculated, at 0 K. Heat that the spins carry is left out, and so is their scattering of phonons. That scattering would lower the lattice's part, above all where the spins are disordered.", "In r²SCAN the crystal has no gap, or one of under 0.1 eV. Heat that electrons carry, which is most of a good metal's, is left out, and so is their scattering of phonons. In our test, InAs, InSb and black phosphorus, whose calculated gaps are under 0.1 eV, came within 13% of their measured conductivities. Cu, TiC and θ-TaN came within 15% of the lattice's part in published calculations that have that scattering, but W was 4 times as high. Al was about 2 to 3.5 times as high as published even without it. TiN, HfN, TaC and NbC, which were checked for their high values, were 4 to 9 times as high as published lattice parts.", "The strongest bonds set the cubic forces' share, which says little of a loosely held atom.", "The carriers' medians are weighted by the heat that each mode carries, and that of the free path needn't be the product of the other two. These medians follow whichever modes still carry the heat, so more scattering can raise them.", "Branches are counted from the lowest at each wavevector.", "The phonons' mesh has 1,274 wavevectors, and a listed mode's share of the heat is that of all its equivalent wavevectors together. The modes nearest Γ also stand for the longer waves that the mesh misses, so their shares, and those of the lowest frequencies, depend on the mesh.", "Tunnelling between branches is in the conductivity, and is left out of the shares of the heat and of the medians. Tunnelling isn't calculated again for any figure in grains, with one isotope or without four-phonon scattering.", "The grains' walls are taken to scatter every phonon.", "The heat capacity and the diffusivity too are the vibrations' alone.", "The supercells' electrons are smeared by 0.2 eV, which weakens any anomaly that comes from the Fermi surface.", "Wavevectors q are in the reciprocal axes of the conventional cell.", "The remaining notes are on the crystal's structure and ground state.", "r²SCAN can give a metal moments that are too large, or that the real one lacks, and can choose the wrong order.", "r²SCAN's large moments on Mn made several metals' volumes over 5% too large in our tests."], "structure": {"cell": {"a": 7.447, "b": 7.966, "c": 4.001}, "sites": [["Mn", "2a", 0, 0, 0], ["Mn", "4j", 0, 0.2669, 0.5], ["Pd", "2b", 0.5, 0, 0], ["Pd", "4e", 0.25, 0.25, 0], ["Pd", "4h", 0.2323, 0, 0.5]], "relaxed_in": "r²SCAN", "starting_structure": "a calculated one from the Materials Project"}, "values": {"conductivity_W_per_m_K": 5.3, "conductivity_by_axis_W_per_m_K": {"a": 5.5, "b": 5.3, "c": 5.1}, "isotopically_pure_conductivity_W_per_m_K": 5.4, "conductivity_in_100_nm_grains_W_per_m_K": 4.2, "lattice_thermal_diffusivity_mm2_per_s": 2.0, "isochoric_heat_capacity_MJ_per_m3_K": 2.66, "heat_carriers": {"median_free_path_nm": 12, "median_speed_km_per_s": 2.4, "median_lifetime_ps": 5.0, "percent_of_heat_capacity_that_carries_half_the_heat": 2.8}, "frequency_below_which_heat_is_carried_cm-1": {"50%": 75, "90%": 145}, "percent_of_heat_by_frequency_cm-1": {"0 to 40": 21, "40 to 60": 17, "60 to 80": 17, "80 to 100": 14, "100 to 120": 10, "120 to 140": 9, "140 to 160": 7, "160 to 180": 3, "over 180": 2}, "percent_of_heat_by_branch": {"1": 20, "2": 16, "3": 25, "4": 7, "5": 3, "6": 4, "7 to 24": 23}, "modes_that_carry_the_most_heat": [{"branch": 3, "at": "q = (1/7, 0, 0)", "equivalent_wavevectors": 2, "frequency_cm-1": 29, "speed_km_per_s": 4.4, "lifetime_ps": 72, "percent_of_heat": 3.0}, {"branch": 3, "at": "q = (0, 1/7, 0)", "equivalent_wavevectors": 2, "frequency_cm-1": 27, "speed_km_per_s": 4.5, "lifetime_ps": 61, "percent_of_heat": 2.4}, {"branch": 3, "at": "q = (0, 0, 1/13)", "equivalent_wavevectors": 2, "frequency_cm-1": 29, "speed_km_per_s": 4.4, "lifetime_ps": 48, "percent_of_heat": 1.9}, {"branch": 3, "at": "q = (0, 1/7, 1/13)", "equivalent_wavevectors": 4, "frequency_cm-1": 42, "speed_km_per_s": 4.7, "lifetime_ps": 22, "percent_of_heat": 1.7}, {"branch": 3, "at": "q = (1/7, 1/7, 1/13)", "equivalent_wavevectors": 8, "frequency_cm-1": 56, "speed_km_per_s": 4.9, "lifetime_ps": 10, "percent_of_heat": 1.5}, {"branch": 3, "at": "q = (1/7, 0, 1/13)", "equivalent_wavevectors": 4, "frequency_cm-1": 45, "speed_km_per_s": 4.8, "lifetime_ps": 16, "percent_of_heat": 1.3}, {"branch": 3, "at": "q = (1/7, 1/7, 0)", "equivalent_wavevectors": 4, "frequency_cm-1": 45, "speed_km_per_s": 4.9, "lifetime_ps": 15, "percent_of_heat": 1.2}, {"branch": 1, "at": "q = (1/7, 1/7, 1/13)", "equivalent_wavevectors": 8, "frequency_cm-1": 23, "speed_km_per_s": 2.4, "lifetime_ps": 21, "percent_of_heat": 0.8}], "heat_capacity_weighted_anharmonic_linewidth_percent_of_frequency": 1.5, "cubic_forces_at_classical_thermal_displacements_percent_of_harmonic": 18, "four_phonon_percent_of_heat_carrying_phonons_scattering": 8, "tunnelling_percent_of_conductivity": 5}, "ground_state": {"method": "r²SCAN", "program": "dft", "energy_above_hull_meV_per_atom": 2, "magnetic_order": "ferrimagnetic"}, "notes_on_the_results": {"notes": ["The conductivity would be 9% higher without four-phonon scattering, and 2% lower in the relaxation-time approximation.", "Our own correction for the longest sound waves, which phono3py's mesh samples poorly, gives 8% of the conductivity.", "A separate calculation of its harmonic spectrum, by frozen waves, found no imaginary mode at its own wavevectors."]}, "run_times": {"this_property": ["Drawing of randomly displaced supercells: 2 s on 4 vCPUs (AMD EPYC).", "r²SCAN single point, 144 runs (spin-polarised): from 27 s (24 atoms, 48 k-points) to 2.8 min (40 atoms, 80 k-points) on 16 vCPUs (AMD EPYC), summing to 2.3 h.", "phono3py and FourPhonon, phonon Boltzmann transport with three-phonon scattering and randomly sampled four-phonon processes, after a fit of force constants to given forces (8 atoms, 1,274 three-phonon q-points): 4.7 min on 16 vCPUs (AMD EPYC).", "Together these used 38 vCPU-hours."]}}